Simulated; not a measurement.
{"formula": "ScAgAuGa", "space_group": "F-43m", "property": "plasma frequency and Fermi velocity", "method": {"name": "r²SCAN", "program": "The DFT code and BoltzTraP2 26.3.1", "known_error": "In our tests on 28 metals, its plasma frequencies missed the measured ones by 13% in the median and were mostly too high, most of all in the magnets Fe and FeSn, at 1.7 and 2.6 times the measured."}, "notes": ["BoltzTraP2 interpolated the bands from 256 irreducible k-points. The sums over the Fermi surface are at 300 K, without spin–orbit coupling. The plasma frequency is Drude's, unscreened. All electrons are taken to have one mean free path λ, which isn't calculated. Correlations that make electrons heavier are left out."], "structure": {"cell": {"a": 6.548}, "sites": [["Sc", "4a", 0, 0, 0], ["Ag", "4c", 0.25, 0.25, 0.25], ["Au", "4d", 0.75, 0.75, 0.75], ["Ga", "4b", 0.5, 0.5, 0.5]], "relaxed_in": "r²SCAN", "starting_structure": "a calculated one from the Open Quantum Materials Database"}, "values": {"plasma_frequency_eV": 5.09, "rms_fermi_velocity_1e5_m_per_s": 7.15, "resistivity_times_mean_free_path_1e-16_ohm_m2": 14.0}, "ground_state": {"method": "r²SCAN", "program": "dft", "energy_above_hull_meV_per_atom": 121, "magnetic_order": "none"}, "notes_on_the_results": {"notes": ["On their own k-mesh, these sums have 0.34 states per eV and atom at the Fermi level."]}, "run_times": {"this_property": ["r²SCAN single point with band energies, 5 runs (4 atoms, 9×9×9 k-mesh): from 8 s (bands at 45 k-points) to 21 s (bands at 320 k-points) on 4 vCPUs (AMD EPYC), summing to 68 s.", "BoltzTraP2, band interpolation and Boltzmann transport, 3 runs (4 atoms, 4 bands): from 8 s (45 irreducible k-points) to 9 s (256 irreducible k-points) on 4 vCPUs (AMD EPYC), summing to 25 s.", "Together these used 6.2 vCPU-minutes."]}}